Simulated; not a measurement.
{"formula": "Y8MgS4", "space_group": "I4/m", "property": "relaxed structure and formation energy", "method": {"name": "r²SCAN+rVV10", "program": "dft"}, "notes": ["A learned potential took the relaxation's first steps, and DFT finished it. No distortion of lower symmetry was looked for, except any that an order of spins or orbitals brings, so the crystal may be unstable against one.", "The hull is built from a list of measured and predicted phases of these elements, in the same method. Most of those were relaxed by a learned potential and then loosely by DFT, which in a few left the potential's cell as it was.", "In our tests the cohesive energies of 22 transition metals missed by 0.4 eV per atom on average, and a compound carries its elements' errors in proportion.", "The states at the Fermi level are averaged over about 0.1 eV.", "A label such as Y1 counts that element's sites, in the structure's order.", "Our list of phases has no other structure of this formula, so none was compared."], "values": {"formation_energy_eV_per_atom": -1.388, "energy_above_hull_meV_per_atom": 55, "cohesive_energy_eV_per_atom": 5.15, "band_gap_eV": 0.0, "states_at_fermi_level_per_eV_per_atom": 0.61, "unenhanced_sommerfeld_coefficient_mJ_per_K2_per_mol_of_atoms": 1.43, "density_g_per_cm3": 4.3, "volume_Å3_per_atom": 25.63, "magnetic_order": "none", "dimensions_of_bonding": 3, "is_polar": false, "nearest_neighbours_Å": {"Y–S": 2.69, "Y–Mg": 3.38}, "neighbours": {"Y1": "3 S (1 at 2.69 and 2 at 2.71 Å) and 4 Y at 3.63 Å", "Y2": "3 S (2 at 2.74 and 1 at 2.81 Å) and 2 Mg at 3.38 Å [YS₃, with angles of 78 and 90°]", "Mg": "8 Y at 3.38 Å", "S": "6 Y at 2.69 to 2.81 Å [SY₆ octahedron, angles 85 to 102°]"}, "shortest_distances_of_other_pairs_Å": {"Mg–Mg": 3.87}, "lowest_mixture_of_other_formulas": [{"formula": "Y6S5", "space_group": "C2/m", "share_of_atoms": 0.677, "formation_energy_eV_per_atom": -2.107, "structure_is_from": "Alexandria"}, {"formula": "Y", "share_of_atoms": 0.169}, {"formula": "YMg", "space_group": "Pm-3m", "share_of_atoms": 0.154, "formation_energy_eV_per_atom": -0.111, "structure_is_from": "the Materials Project"}], "energy_above_that_mixture_meV_per_atom": 55}, "structure": {"cell": {"a": 13.128, "c": 3.866}, "sites": [["Y", "8h", 0.0449, 0.3408, 0], ["Y", "8h", 0.3337, 0.3704, 0], ["Mg", "2a", 0, 0, 0], ["S", "8h", 0.1579, 0.689, 0]], "relaxed_in": "r²SCAN+rVV10", "before_relaxation": {"source": "a calculated one from the Alexandria database", "space_group": "I4/m", "cell": {"a": 13.194, "c": 3.871}, "sites": [["Y", "8h", 0.0445, 0.3404, 0], ["Y", "8h", 0.3331, 0.3691, 0], ["Mg", "2a", 0, 0, 0], ["S", "8h", 0.1576, 0.6884, 0]]}}, "notes_on_the_results": {"notes": ["Through its 3 S, Y1 shares an edge with 1 Y, and corners with 13 Y (Y–S–Y 85 to 173°). Through its 3 S, Y2 shares edges with 3 Y, and corners with 9 Y (Y–S–Y 85 to 173°). That count leaves out Mg.", "The formation energy is relative to hcp Y (ferromagnetic in r²SCAN+rVV10, unlike the real metal; the moments lower that metal by about 40 meV per Y atom), hcp Mg and orthorhombic S₈.", "No lower state came from starting with parallel or opposed spins. The first, coarse run had moments, which died in the relaxation."], "on_the_method": {"known_error": "On compounds with a large volume per atom in our tests, it missed measured formation enthalpies by 0.06 eV per atom and volumes by 1.7% on average. Its competing phases and elements may have used any of our builds. Put on one zero, their energies agreed within 0.13 meV per atom in nine of ten, but about one magnetic run in fifty ended in another state."}}, "run_times": {"relaxation_and_ground_state": ["The learned potential PET-MAD, first guess at the structure, which DFT may not use (13 atoms): 15 s on 4 vCPUs (AMD EPYC).", "r²SCAN+rVV10 single point, 2 runs (13 atoms): 9 s (96 k-points, light settings) and 20 s (24 k-points, spin-polarised) on 4 vCPUs (AMD EPYC).", "r²SCAN+rVV10 single point, 9 runs: from 10 s (13 atoms, 324 k-points) to 2.9 min (26 atoms, 48 k-points, spin-polarised, light settings) on 16 vCPUs, summing to 6.0 min.", "r²SCAN+rVV10 relaxation, 2 runs (13 atoms, 135 k-points, spin-polarised, 5 steps): 25 to 33 s each on 16 vCPUs (AMD EPYC).", "r²SCAN+rVV10 single point with band energies (13 atoms, 135 k-points, bands at 114 k-points): 12 s on 16 vCPUs (AMD EPYC).", "Together these used 2.0 vCPU-hours."]}}